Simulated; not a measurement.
{"formula": "BAsO4", "space_group": "I-4", "property": "point defect", "of": {"defect": "O vacancy"}, "method": {"name": "r²SCAN supercell at one k-point, searched from several starting structures in PBEsol, corrected for its size, and set against HSE06's band edges", "program": "VASP 6.6.1, with our DFT code for the band edges and the permittivity, and pydefect 0.10.1 for the correction", "known_error": "Seven anion vacancies' levels were 0.6 eV from measured ones on average; formation energies were 0.5 eV off for Schottky and Frenkel pairs, nearly all in halides, and a like calculation of neutral oxygen vacancies was 0.8 eV off."}, "notes": ["Charges from +2 to −4 were calculated, in a supercell of 78 atoms whose images lie 10.0 Å apart. There, at one mean-value k-point, away from Γ, VASP relaxed 24 defect structures with PBEsol, and then, with r²SCAN, the best at each charge that the defect held. A relaxation stops, often at its first step in the second functional, once it is predicted to gain under 4 meV more in the first or 8 meV in the second, and that gain is counted. One that runs out of steps may have up to 50 meV left. The size correction (after Kumagai and Oba) uses a static permittivity of 5.1 to 6.0 by axis.", "The remaining notes are on the crystal's structure and ground state.", "The gap in r²SCAN is typically 20 to 30% too narrow, by our tests."], "caution": "Some of these results are doubtful; see the notes after them.", "values": {"host_band_gap_eV": 6.86, "stable_charges": [2, 1, 0], "further_charges_may_be_stable": true, "transition_levels": [{"charges": "+2/+1", "above_valence_band_eV": 1.77, "below_conduction_band_eV": 5.09}, {"charges": "+1/0", "above_valence_band_eV": 2.24, "below_conduction_band_eV": 4.62}], "formation_energy_with_fermi_level_at_valence_band_top_eV": {"+2": null, "+1": -0.99, "0": 1.25}, "formation_energy_with_fermi_level_in_mid_gap_eV": 1.25, "growth_for_these_energies": {"favours_the_defect": "most", "chemical_potentials_from_elements_at_0_K_eV": {"O": -1.43}, "in_equilibrium_with": ["solid B₂O₃ from the Materials Project", "solid As₂O₃ from the Materials Project"]}, "opposite_growth": {"chemical_potentials_from_elements_at_0_K_eV": {"O": -1.1}, "in_equilibrium_with": ["O₂ gas at 1000 K and 1 bar"], "adds_to_formation_energy_eV": 0.33}, "unpaired_electrons": {"+2": 0, "+1": 1, "0": 0}, "capture_of_a_carrier": {"charge_before": 1, "captures": "electron", "zero_phonon_line_eV": 4.62, "relaxation_energy_eV": 1.2, "mean_phonon_energy_meV": 88, "huang_rhys_factor": 13.6, "classical_barrier_to_nonradiative_capture_eV": 2.43, "emission_peak_if_radiative_eV": 3.42, "emission_width_at_300_K_eV": 0.79}}, "structure": {"cell": {"a": 4.486, "c": 6.813}, "sites": [["B", "2a", 0, 0, 0], ["As", "2c", 0, 0.5, 0.25], ["O", "8g", 0.1579, 0.2246, 0.1175]], "relaxed_in": "r²SCAN", "starting_structure": "a measured one from the Crystallography Open Database"}, "ground_state": {"method": "r²SCAN", "program": "our DFT code", "energy_above_hull_meV_per_atom": 0, "magnetic_order": "none"}, "notes_on_the_results": {"notes": ["Aligned by the mean electrostatic potential, HSE06's valence-band top lies 0.86 eV below r²SCAN's, and its conduction-band bottom 0.50 eV above r²SCAN's, whose gap is 5.50 eV with the supercell's settings. Unless it is said below, a deep level stays put while those edges move, so its depth changes by that edge's shift.", "At a charge of +2, one O atom nearby moves 2.2 Å, into the empty site (so that the vacancy is then on that atom's site), and then has 1 B at 1.35 Å and 1 As at 1.71 Å. At a charge of +1, with one unpaired electron and 77% of the atoms' spin on one As and two O, one O atom nearby moves 2.2 Å, into the empty site (so that the vacancy is then on that atom's site), and then has 1 B at 1.35 Å and 1 As at 1.72 Å. At a charge of 0, one O atom nearby moves 2.2 Å, into the empty site (so that the vacancy is then on that atom's site), and then has 1 B at 1.36 Å and 1 As at 1.71 Å. At a charge of −2, one O atom nearby moves 1.7 Å, to lie between two empty sites, and then has 1 B at 1.35 Å and 1 As at 1.86 Å, while one other O atom moves 0.9 Å away from the site. At a charge of −3, with one unpaired electron and 79% of the atoms' spin on one As and two O, one O atom nearby moves 1.5 Å, to lie between two empty sites, and then has 1 B at 1.33 Å and 1 As at 1.97 Å, while one other O atom moves 1.4 Å.", "At a charge of +1 the defect can capture an electron from the conduction-band bottom, which frees 4.62 eV. The atoms then move, by 2.2 amu^½ Å in mass-weighted distance, and give 1.20 eV to phonons, so the emission peaks at 3.42 eV. Of that relaxation, 0.23 eV is the correction for the cell's size, mostly for the ions' polarisation beyond it. The motion and its forces are only those within the cell. By the forces that set off that motion, the phonons' mean energy is 88 meV, and so the Huang–Rhys factor is 14. That makes the band 0.77 eV wide at half its height in the cold, and 0.79 eV at 300 K. The two states' parabolas cross 2.4 eV up, which is the classical barrier to capture without light. Any error in HSE06's gap passes into these energies. Stiff modes rule the phonons' mean energy, so the Huang–Rhys factor is a lower bound. The electron is taken from its band's edge, though by this method it first traps itself in this crystal, by 1.21 eV, which would lower the zero-phonon line by as much. In our tests in GaN, this method's emission peaks were 0.15 to 0.9 eV too low.", "At a charge of −3 or −4 the defect has more electrons than its kind usually holds. The extra electrons may be trapped on the host's atoms beside it, and no run shows whether they would be lower if trapped far away.", "Where this defect's charge is +2, −1, −2, −3 or −4, an atom has left its site, or a carrier lies some way off, so the defect has no clear centre. The size correction's point charge is then put at whichever of several places, among the defect's parts, makes the correction largest. One point charge describes so extended a defect only roughly, so those energies and their levels are less sure.", "At a charge of −2, but for the move of the conduction-band bottom to HSE06's, electrons are bound hardly more deeply than in the perfect crystal, if at all, and may lie on the host. So that charge isn't counted. A charge more negative than −2 would be unusual for this defect, and isn't counted. Whether a charge more negative than 0 is stable isn't known, since that turns on an energy that this method can't give.", "O₂ is taken as no richer than at 1000 K and 1 bar, and all else is at 0 K. With the Fermi level near enough to the valence-band top its energy is below zero, so it would form until it had pushed the Fermi level back.", "Only the nearest neighbours are listed, so longer bonds may be left out. HSE06 often makes so wide a gap too narrow, by a few tenths of an eV or, in the widest, by over 2 eV, so levels may lie further from one edge or both than is given, and one just inside the true gap may be missed. The edges' error also passes into the formation energies of charged states, and of those with a shallow or localised carrier.", "At one or more charges, the potentials at the distant atoms, on which the correction for the supercell's size is aligned, disagree among themselves. So that correction is unusually uncertain there, and the values that it's likeliest to spoil aren't given.", "The remaining notes are on the crystal's structure and ground state.", "An estimate puts this formula's other structure higher. It rests on a stored DFT result in our DFT code's r²SCAN+rVV10, shifted by a fit to the scale of our DFT code's r²SCAN. Only the shift depends on a structure that a learned potential relaxed."]}, "run_times": {"this_property": ["Our DFT code, r²SCAN single point (6 atoms, 5×5×5 k-mesh): 4 s on 4 vCPUs (Intel Xeon 6975P-C).", "Our DFT code, HSE06 single point with band energies (6 atoms, 75 k-points, bands at 2 k-points): 12 s on 16 vCPUs (Intel Xeon).", "Our DFT code, r²SCAN single point with band energies (6 atoms, 7×7×7 k-mesh, bands at 4 k-points): 6 s on 4 vCPUs (Intel Xeon).", "Our DFT code, r²SCAN DFPT Γ-point phonons, permittivity and Born charges with their ground state (6 atoms, 5×5×5 k-mesh, further k-points of its own for the field's response): 17 s on 4 vCPUs (AMD EPYC).", "pydefect, finite-size charge corrections, 29 runs: 1 to 3 s each on 4 vCPUs (AMD EPYC), summing to 66 s.", "Its runs, timed or not, include those on the perfect crystal, and any on an element, but not those behind its hull of competing phases."]}}